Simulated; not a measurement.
{"formula": "ZrZn11Ga", "space_group": "C2/m", "property": "plasma frequency and Fermi velocity", "method": {"name": "r²SCAN", "program": "The DFT code and BoltzTraP2 26.3.1", "known_error": "In our tests on 28 metals, its plasma frequencies missed the measured ones by 13% in the median and were mostly too high, most of all in the magnets Fe and FeSn, at 1.7 and 2.6 times the measured."}, "notes": ["BoltzTraP2 interpolated the bands from 2390 irreducible k-points. The sums over the Fermi surface are at 300 K, without spin–orbit coupling. The plasma frequency is Drude's, unscreened. All electrons are taken to have one mean free path λ, which isn't calculated. Correlations that make electrons heavier are left out."], "structure": {"cell": {"a": 5.195, "b": 12.165, "c": 6.6, "beta": 113.24}, "sites": [["Zr", "2a", 0, 0, 0], ["Zn", "2d", 0, 0.5, 0.5], ["Zn", "4e", 0.25, 0.25, 0], ["Zn", "8j", 0.1013, 0.3932, 0.2113], ["Zn", "8j", 0.1831, 0.1774, 0.3511], ["Ga", "2c", 0, 0, 0.5]], "relaxed_in": "r²SCAN", "starting_structure": "a calculated one from the Alexandria database"}, "values": {"plasma_frequency_eV": 4.97, "rms_fermi_velocity_1e5_m_per_s": 7.54, "resistivity_times_mean_free_path_1e-16_ohm_m2": 17.0, "lowest_plasma_frequency_eV": 4.7, "highest_plasma_frequency_eV": 5.42, "resistivity_times_mean_free_path_along_best_axis_1e-16_ohm_m2": 14.3, "resistivity_times_mean_free_path_along_worst_axis_1e-16_ohm_m2": 18.8}, "ground_state": {"method": "r²SCAN", "program": "dft", "energy_above_hull_meV_per_atom": 38, "magnetic_order": "none"}, "notes_on_the_results": {"notes": ["The plasma frequency is 5.42 eV at 2° from a, 4.76 at 2° from the normal to the ab plane and 4.70 along b, with a root mean square of 4.97. On their own k-mesh, these sums have 0.25 states per eV and atom at the Fermi level.", "The resistivity times λ is 14.3 × 10⁻¹⁶ Ω m² along a, 18.8 along b and 18.8 normal to the ab plane, with a harmonic mean of 17.0."]}, "run_times": {"this_property": ["r²SCAN single point with band energies, 7 runs (13 atoms, 240 k-points): from 10 s (bands at 318 k-points) to 1.7 min (bands at 2,390 k-points) on 16 vCPUs, summing to 4.7 min.", "BoltzTraP2, band interpolation and Boltzmann transport, 4 runs (13 atoms, 4 bands): from 9 s (870 irreducible k-points) to 27 s (2,390 irreducible k-points) on 4 vCPUs (AMD EPYC), summing to 56 s.", "Together these used 79 vCPU-minutes."]}}